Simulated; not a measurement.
{"material": "amorphous SiO₂/largely crystalline HfO₂ with an oxide layer of 75% Ti and 25% Sr", "family": "dipole layers between amorphous silica and largely crystalline hafnia", "design": {"dopant": "Ti", "codopant": "Sr", "share": 25}, "added_cations_1e14_per_cm2": {"Sr": 1.81, "Ti": 5.44}, "method": "Learned potentials made this structure. NEP89 quenched the two films, and PET-MAD relaxed them, and then, with every mass set to 25 u, melted the middle of the stack at 5000 K, held it at 3200 K for 4.5 ps, cooled it to 1400 K in 9 ps and then to 100 K, and relaxed it. r²SCAN at 500 eV (PAW, Γ point, dipole correction) then relaxed it for up to 12 steps, towards 0.12 eV/Å. Atoms tagged 0 stayed where the potentials put them, and those tagged 2 moved as one body. The undoped stacks' and crystalline oxides' values were calculated beforehand in the DFT code, with the same PAW files. A threshold shift is the vacuum step of a blank, which is the same stack with a layer of HfO₂, less this stack's.", "check_against_measurements": "This method missed its check: for six elements, differences between mean shifts were 0.32 V off, where 0.25 was allowed and predicting no change gives 0.44. That supports a large change's direction, and not its size. The other quantities are unchecked. Measured with Sr alone, in other stacks: the most negative of five caps of unknown dose (Kirsch et al., Applied Physics Letters, 2008), whose shifts were 0.25 to 0.6 V in size (Sivasubramani et al., VLSI Symposium 2007). Measured with Ti alone, in other stacks: about +0.25 V for 1 nm of its oxide (Maeng et al., Applied Physics Letters 96, 082905, 2010).", "limits": "There is no silicon channel, gate metal or fixed charge, and the layer was put at the interface by hand. The potentials have no explicit long-range electrostatics. PET-MAD's energies favour large dipoles more than r²SCAN's do, so it probably exaggerates differences between layers. The slab's free faces can set its gap. The melt's height is fixed by an assumed volume for each oxide, which the added thickness mostly repeats.", "note": "This is one small glass. Its step scatters from glass to glass by 0.6 to 1.2 V, depending on the layer, so only the mean of many is a prediction. A state's shares are as the DFT code divides it among the atoms, and another division would give other shares.", "zero_of_the_shifts": "The blank only adds HfO₂ to HfO₂, which should shift nothing, yet its vacuum step lies 0.26 ± 0.05 V from that of the stack with no layer, for an unknown cause. So the zero of these shifts is unsure by about that much, and those from the blank were mostly more negative than the measured ones.", "threshold_shift_of_all_cells_V": {"mean": -0.443, "standard_error": 0.079, "cells": 128, "mean_from_the_stack_with_no_layer": -0.178}, "r2SCAN": {"vacuum_step_hafnia_less_silica_eV": -2.272, "slab_gap_eV": 2.752, "highest_filled_state_shares": {"O": 0.94, "Si": 0.04, "Hf": 0.0, "Sr": 0.02, "Ti": 0.0}, "lowest_empty_state_shares": {"O": 0.21, "Si": 0.0, "Hf": 0.02, "Sr": 0.0, "Ti": 0.76}, "threshold_shift_V": 1.265, "largest_force_left_eV_per_angstrom": 0.114, "dopants": {"Sr": {"effective_coordination_number": 5.7, "oxygen_bond_angstrom": 2.593, "share_of_its_oxygens_on_Si": 0.27, "share_of_its_oxygens_on_Hf": 0.64}, "Ti": {"effective_coordination_number": 4.49, "oxygen_bond_angstrom": 1.883, "share_of_its_oxygens_on_Si": 0.24, "share_of_its_oxygens_on_Hf": 0.68}}, "Si_O_Si_bridges": 42, "oxygens_on_one_Si": 12, "O_O_bonds": 0}, "structure_from_the_learned_potentials": {"cell_angstrom": [10.5, 10.5, 29.0], "elements": "O Si O Si O O O O O O Si O Si O O O O Si O Si O O O Si O O Si O O O O Si Si Si O O Si O Si O O O O O O O Si Si Si O Si O Si Si O Si O O O O Si O Si Si O O O O O O Si O O Hf O O Hf Hf Hf Hf O Hf O O Hf O Hf Hf Hf Hf O Hf O O O Hf O O Hf Hf O O O O O O O O O O O Hf Hf O O O O O Hf O Hf Hf O Hf Hf O O O Hf O O O O O O O Hf O O O O O O O O O O O O O Sr Ti Ti O O Sr Ti Ti O O Ti O O O Ti O", "tags": "0111001110100100101001000110011000001110001100011101000001111011111110112112122221121222211112211221122221221212112122212112111222211211111212111111111111111111111111", "positions_angstrom": [[3.092, 1.121, 7.599], [8.318, 8.386, 10.668], [5.37, 6.029, 9.703], [4.812, 9.467, 12.214], [2.183, 6.984, 5.808], [3.866, 6.94, 7.848], [1.776, 2.411, 9.348], [9.721, 8.177, 9.855], [1.352, 1.431, 11.698], [9.058, 6.115, 8.517], [1.888, 10.442, 11.328], [5.565, 9.463, 7.441], [1.804, 0.98, 8.564], [0.267, 5.893, 10.473], [3.583, 2.873, 5.785], [0.832, 9.074, 6.446], [4.788, 9.173, 13.747], [8.568, 6.41, 7.007], [1.792, 10.301, 9.686], [7.041, 9.083, 8.002], [3.903, 4.361, 8.082], [7.483, 7.05, 11.076], [1.005, 6.893, 8.12], [4.42, 4.039, 6.568], [9.868, 6.897, 6.117], [4.782, 4.664, 16.413], [6.941, 1.293, 11.721], [9.535, 0.22, 5.438], [8.294, 2.97, 8.068], [10.434, 2.721, 13.884], [3.419, 10.17, 11.708], [8.001, 0.454, 5.971], [0.483, 0.132, 6.173], [3.167, 1.306, 5.994], [6.786, 10.088, 5.233], [8.024, 4.979, 6.384], [8.621, 3.404, 16.512], [6.007, 2.609, 12.05], [1.679, 5.524, 11.155], [7.524, 7.674, 7.249], [7.779, 2.079, 5.792], [0.487, 0.898, 7.62], [7.269, 9.062, 9.6], [10.401, 7.846, 13.876], [7.997, 10.326, 7.5], [5.934, 3.531, 6.774], [3.774, 6.914, 6.204], [8.403, 2.832, 9.699], [0.976, 2.669, 10.732], [0.876, 9.503, 12.172], [7.532, 3.424, 6.716], [2.995, 2.537, 15.223], [3.947, 5.738, 8.955], [5.308, 9.598, 5.844], [4.627, 8.132, 5.492], [0.841, 7.464, 6.596], [4.285, 0.281, 5.426], [7.601, 1.504, 10.235], [6.06, 10.468, 11.792], [8.767, 9.119, 12.056], [8.841, 2.52, 13.789], [4.343, 5.45, 5.74], [10.314, 6.797, 9.244], [5.862, 6.756, 11.078], [7.707, 4.093, 10.48], [5.016, 8.095, 11.324], [1.525, 3.963, 11.538], [2.822, 5.729, 10.062], [5.75, 5.604, 12.236], [1.712, 0.873, 5.362], [10.055, 9.229, 13.087], [1.988, 6.5, 12.384], [3.662, 3.094, 21.76], [1.205, 3.681, 15.13], [7.686, 4.714, 19.932], [8.862, 8.34, 23.715], [8.985, 9.997, 19.654], [10.159, 3.089, 23.343], [2.248, 8.342, 22.242], [4.911, 3.09, 23.344], [6.383, 10.09, 21.952], [3.965, 10.013, 19.641], [8.265, 2.631, 17.908], [8.911, 6.589, 21.757], [6.504, 1.223, 18.168], [8.862, 1.342, 23.714], [10.159, 6.589, 23.342], [10.16, 10.089, 23.344], [7.496, 1.34, 22.239], [1.095, 4.918, 18.549], [2.646, 9.973, 18.044], [4.116, 3.005, 19.705], [4.95, 4.966, 19.663], [8.911, 10.088, 21.757], [3.613, 8.342, 23.718], [6.214, 5.071, 17.968], [8.478, 2.162, 15.411], [3.613, 4.846, 23.719], [2.247, 4.843, 22.243], [3.835, 6.674, 19.637], [2.112, 4.514, 16.865], [0.803, 4.84, 23.765], [3.613, 1.343, 23.717], [8.863, 4.841, 23.716], [1.134, 6.592, 21.954], [10.407, 6.528, 18.049], [8.913, 3.09, 21.756], [6.056, 8.339, 23.763], [8.224, 10.474, 17.768], [6.384, 3.089, 21.954], [5.694, 3.108, 18.284], [4.91, 10.089, 23.344], [9.759, 0.151, 16.262], [0.495, 2.847, 18.936], [6.055, 1.339, 23.766], [5.032, 6.8, 17.78], [1.134, 3.09, 21.956], [1.134, 10.092, 21.955], [7.497, 4.84, 22.239], [7.989, 1.338, 20.083], [2.246, 1.341, 22.243], [9.014, 6.615, 19.613], [7.691, 8.428, 19.956], [7.496, 8.34, 22.24], [1.162, 8.414, 18.381], [2.462, 4.788, 20.043], [2.576, 1.326, 20.117], [3.662, 10.091, 21.759], [4.91, 6.589, 23.343], [6.383, 6.589, 21.952], [3.662, 6.593, 21.759], [4.998, 8.263, 19.871], [0.314, 5.488, 14.655], [0.805, 8.34, 23.767], [10.134, 3.948, 16.584], [10.148, 4.937, 20.0], [9.075, 3.205, 19.717], [2.429, 6.695, 18.123], [10.211, 8.303, 19.804], [0.805, 1.339, 23.767], [5.449, 1.44, 16.387], [6.055, 4.839, 23.765], [2.45, 8.372, 20.121], [0.786, 1.353, 16.618], [5.176, 1.251, 19.832], [8.083, 3.934, 13.449], [8.184, 1.405, 12.809], [7.575, 4.616, 16.414], [2.727, 5.155, 14.605], [9.916, 2.759, 10.291], [4.298, 9.648, 15.853], [1.468, 6.741, 14.101], [6.872, 4.191, 12.08], [10.488, 8.925, 16.791], [3.165, 2.452, 17.984], [8.987, 6.817, 15.862], [4.223, 2.812, 16.442], [1.507, 1.343, 18.386], [2.6, 7.473, 15.498], [5.5, 9.942, 18.156], [6.384, 8.179, 18.1], [9.72, 10.246, 14.328], [6.758, 8.392, 16.453], [0.273, 0.099, 18.964], [3.256, 5.85, 16.193], [7.612, 6.622, 18.162]]}, "structure_after_r2SCAN": {"cell_angstrom": [10.5, 10.5, 29.0], "elements": "O Si O Si O O O O O O Si O Si O O O O Si O Si O O O Si O O Si O O O O Si Si Si O O Si O Si O O O O O O O Si Si Si O Si O Si Si O Si O O O O Si O Si Si O O O O O O Si O O Hf O O Hf Hf Hf Hf O Hf O O Hf O Hf Hf Hf Hf O Hf O O O Hf O O Hf Hf O O O O O O O O O O O Hf Hf O O O O O Hf O Hf Hf O Hf Hf O O O Hf O O O O O O O Hf O O O O O O O O O O O O O Sr Ti Ti O O Sr Ti Ti O O Ti O O O Ti O", "tags": "0111001110100100101001000110011000001110001100011101000001111011111110112112122221121222211112211221122221221212112122212112111222211211111212111111111111111111111111", "positions_angstrom": [[3.092, 1.121, 7.599], [8.271, 8.313, 10.607], [5.376, 5.954, 9.693], [4.736, 9.396, 12.134], [2.183, 6.984, 5.808], [3.866, 6.94, 7.848], [1.754, 2.393, 9.367], [9.703, 8.162, 9.837], [1.294, 1.362, 11.697], [9.058, 6.115, 8.517], [1.769, 10.357, 11.324], [5.565, 9.463, 7.441], [1.804, 0.98, 8.564], [0.266, 5.88, 10.462], [3.583, 2.873, 5.785], [0.832, 9.074, 6.446], [4.943, 9.159, 13.666], [8.568, 6.41, 7.007], [1.768, 10.281, 9.675], [7.041, 9.083, 8.002], [3.903, 4.361, 8.082], [7.455, 6.972, 11.013], [1.005, 6.893, 8.12], [4.42, 4.039, 6.568], [9.868, 6.897, 6.117], [4.362, 4.129, 16.279], [6.722, 1.255, 11.531], [9.535, 0.22, 5.438], [8.294, 2.97, 8.068], [10.139, 2.468, 13.749], [3.242, 9.97, 11.8], [8.001, 0.454, 5.971], [0.483, 0.132, 6.173], [3.167, 1.306, 5.994], [6.786, 10.088, 5.233], [8.024, 4.979, 6.384], [8.224, 2.984, 16.444], [5.82, 2.586, 11.879], [1.66, 5.459, 11.147], [7.524, 7.674, 7.249], [7.779, 2.079, 5.792], [0.487, 0.898, 7.62], [7.232, 9.036, 9.59], [10.209, 7.631, 13.728], [7.997, 10.326, 7.5], [5.934, 3.531, 6.774], [3.774, 6.914, 6.204], [8.363, 2.802, 9.685], [0.92, 2.604, 10.737], [0.713, 9.437, 12.144], [7.532, 3.424, 6.716], [2.539, 2.116, 15.036], [3.947, 5.738, 8.955], [5.308, 9.598, 5.844], [4.627, 8.132, 5.492], [0.841, 7.464, 6.596], [4.285, 0.281, 5.426], [7.49, 1.489, 10.111], [5.809, 10.465, 11.502], [8.622, 9.052, 11.999], [8.552, 2.291, 13.7], [4.343, 5.45, 5.74], [10.317, 6.787, 9.236], [5.838, 6.704, 11.058], [7.694, 4.05, 10.507], [4.951, 8.018, 11.264], [1.45, 3.906, 11.54], [2.83, 5.698, 10.086], [5.709, 5.6, 12.259], [1.712, 0.873, 5.362], [9.896, 9.065, 13.02], [1.92, 6.367, 12.441], [3.015, 2.569, 21.618], [0.879, 3.396, 15.005], [7.096, 4.187, 19.783], [8.215, 7.816, 23.572], [8.37, 9.49, 19.511], [9.512, 2.564, 23.201], [1.601, 7.817, 22.1], [4.264, 2.565, 23.202], [5.736, 9.565, 21.81], [3.358, 9.502, 19.509], [7.818, 2.112, 17.766], [8.264, 6.064, 21.615], [5.944, 0.706, 18.079], [8.215, 0.818, 23.572], [9.512, 6.064, 23.2], [9.513, 9.564, 23.201], [6.849, 0.815, 22.097], [0.47, 4.425, 18.326], [2.042, 9.475, 17.939], [3.543, 2.487, 19.58], [4.347, 4.456, 19.536], [8.264, 9.564, 21.615], [2.966, 7.818, 23.576], [5.678, 4.54, 17.88], [8.15, 1.82, 15.273], [2.966, 4.322, 23.577], [1.6, 4.318, 22.101], [3.177, 6.127, 19.504], [1.772, 4.033, 16.81], [0.156, 4.315, 23.623], [2.966, 0.818, 23.575], [8.216, 4.316, 23.573], [0.487, 6.067, 21.812], [9.779, 6.051, 17.892], [8.266, 2.565, 21.614], [5.409, 7.814, 23.621], [7.629, 9.96, 17.628], [5.737, 2.564, 21.812], [5.191, 2.59, 18.231], [4.263, 9.564, 23.202], [9.27, -0.247, 16.202], [-0.06, 2.336, 18.848], [5.408, 0.815, 23.623], [4.379, 6.229, 17.628], [0.487, 2.565, 21.813], [0.487, 9.567, 21.812], [6.85, 4.315, 22.097], [7.366, 0.826, 19.939], [1.599, 0.816, 22.101], [8.416, 6.116, 19.475], [7.067, 7.936, 19.845], [6.849, 7.816, 22.098], [0.552, 7.942, 18.236], [1.832, 4.297, 19.885], [1.974, 0.8, 19.997], [3.015, 9.566, 21.617], [4.263, 6.064, 23.201], [5.736, 6.064, 21.81], [3.016, 6.068, 21.617], [4.362, 7.718, 19.704], [-0.027, 5.242, 14.662], [0.158, 7.815, 23.625], [9.75, 3.539, 16.539], [9.556, 4.442, 19.825], [8.525, 2.69, 19.6], [1.799, 6.22, 17.97], [9.588, 7.81, 19.656], [0.158, 0.814, 23.625], [4.95, 0.968, 16.281], [5.408, 4.314, 23.623], [1.815, 7.849, 19.99], [0.32, 0.894, 16.526], [4.573, 0.729, 19.74], [7.849, 3.755, 13.474], [7.902, 1.238, 12.677], [7.168, 4.183, 16.399], [2.393, 4.815, 14.568], [9.861, 2.662, 10.294], [3.923, 9.196, 15.642], [1.178, 6.476, 14.094], [6.742, 4.122, 12.04], [9.911, 8.454, 16.628], [2.653, 1.883, 17.849], [8.466, 6.399, 15.67], [3.718, 2.324, 16.311], [0.96, 0.847, 18.278], [2.304, 7.13, 15.48], [4.903, 9.45, 18.049], [5.729, 7.656, 17.999], [9.47, 10.013, 14.275], [6.074, 7.855, 16.342], [-0.361, -0.394, 18.775], [2.888, 5.451, 16.208], [6.98, 6.154, 18.077]]}, "run_times": ["melt and quench of 2 cells with the learned potential PET-MAD, 64 runs (166 atoms): 2,059 to 6,243 s each on 4 vCPUs (AMD EPYC, Intel Xeon).", "r²SCAN relaxation, 128 runs (166 atoms): 95 to 902 s each on 16 vCPUs (AMD EPYC, Intel Xeon).", "HSE06 single point, 4 runs (166 atoms): 474 to 616 s each on 16 vCPUs (AMD EPYC)."]}